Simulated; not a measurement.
{"formula": "La2Y9Sc", "space_group": "P4/mmm", "property": "magnetic moments under pressure", "method": {"name": "r²SCAN, from cells of slightly less and more volume with the shape and atoms relaxed, at 0 K", "program": "dft", "known_error": "In our tests of r²SCAN on three strongly magnetic metals, the net moment's fall with pressure was within 12% of the measured one in two of them, but three times too small in YFe₂, and in 29 crystals whose d ln m/d ln V was 1 or more, another meta-GGA found no magnetic order in half, and typically differed by a factor of two in the rest."}, "notes": ["The remaining notes are on the crystal's structure and ground state.", "r²SCAN can give a metal moments that are too large, or that the real one lacks, and can choose the wrong order."], "structure": {"cell": {"a": 5.087, "c": 15.604}, "sites": [["La", "2g", 0, 0, 0.3303], ["Y", "1c", 0.5, 0.5, 0], ["Y", "2e", 0, 0.5, 0.5], ["Y", "2h", 0.5, 0.5, 0.328], ["Y", "4i", 0, 0.5, 0.1599], ["Sc", "1a", 0, 0, 0]], "relaxed_in": "r²SCAN", "starting_structure": "a calculated one from the Alexandria database"}, "values": {"log_moment_slope_with_log_volume": 0.73, "hydrostatic_bulk_modulus_GPa": 37.3}, "ground_state": {"method": "r²SCAN", "program": "dft", "energy_above_hull_meV_per_atom": 50, "magnetic_order": "antiferromagnetic"}, "notes_on_the_results": {"notes": ["With 2% less and more volume (steps of 0.02 in ln V), and the shape and atoms relaxed, in the same magnetic order, the pressure changes by +0.77 and −0.72 GPa, which is a bulk modulus of 37.3 GPa. Each 1% of volume changes a by 0.33% and c by 0.34%.", "The integral of the spin density's size, which is 0.71 μB per atom, changes by −1.51% when squeezed and by +1.41% when stretched, so d ln m/d ln V is 0.73."]}, "run_times": {"this_property": ["r²SCAN relaxation in a fixed cell, 5 runs (24 atoms, 128 k-points, spin-polarised): from 1.9 min (1 step) to 3.2 min (3 steps) on 16 vCPUs (AMD EPYC), summing to 12 min."]}}